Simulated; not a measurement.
{"formula": "HgGeSe", "space_group": "P2_1/m", "property": "Seebeck coefficient against doping and temperature", "of": {"carriers": "electrons"}, "method": {"name": "Boltzmann equation at a constant relaxation time, on r²SCAN's bands with spin–orbit coupling and without rVV10", "program": "The DFT code and BoltzTraP2 26.3.1", "known_error": "In our tests on six undoped semimetals at 300 K, it had the wrong sign in four, and missed the measured coefficients by 9 to 177 μV/K. In later tests with the DFT code on ScAs and WSi₂, whose bands overlap by over 1 eV, it had the right signs, and missed their small coefficients by up to 7 μV/K. Our only test on a doped crystal whose bands overlap by over 0.1 eV in r²SCAN was Cu₃SbSe₄, which is really a semiconductor, and there it missed measured coefficients by up to 340 μV/K."}, "notes": ["Each mass is that of one parabolic band with as many electrons and the same conductivity or Seebeck coefficient. Those are of the electrons alone, and count the undoped crystal's own among them.", "The values without an axis are for grains of all orientations side by side. In so low a symmetry the axes are the conductivity's principal ones, which are found anew at each doping and temperature.", "While one sign of carrier conducts, the coefficient depends on how the relaxation time changes with energy, and not on its length. The second set of values has scattering in proportion to the density of states, which in doped crystals missed measurements by more, nearly always falling short, and sometimes had the wrong sign. Among undoped semimetals it had the measured sign in CoSi, NbP, NbAs, TaAs and ScAs, but on r²SCAN's bands not in Fe₂VAl.", "Doping only moves the Fermi level in the static crystal's bands, which is crude at 10²¹ per cm³. Phonon drag and polarons are left out, and whether the crystal can be so doped or so heated isn't calculated."], "caution": "Some of these results are doubtful; see the notes after them.", "values": {"seebeck_coefficient_microvolt_per_K": null}, "structure": {"cell": {"a": 4.224, "b": 3.904, "c": 8.849, "beta": 89.88}, "sites": [["Hg", "2e", 0.2521, 0.25, 0.474], ["Ge", "2e", 0.1779, 0.25, 0.1488], ["Se", "2e", 0.232, 0.25, 0.8503]], "relaxed_in": "r²SCAN+rVV10", "starting_structure": "a calculated one from the Alexandria database"}, "ground_state": {"method": "r²SCAN+rVV10", "program": "dft", "energy_above_hull_meV_per_atom": 70, "magnetic_order": "none"}, "notes_on_the_results": {"notes": ["The interpolation misses further points by about 22 meV, which is more than our check allows. So the figures are only a guide, and aren't counted as this crystal's values.", "The undoped crystal's own electrons and holes change the coefficient by 10 μV/K or more up to 10²⁰ per cm³ at 300 K, up to 10²⁰ at 600 K and up to 10²¹ at 900 K, and the second set's often at heavier doping and lower temperature too. Those values hang on the overlap, and on giving electrons and holes the same relaxation time. r²SCAN can close a real gap.", "The bands have an overlap of 2.14 eV, against an overlap of 2.05 eV without spin–orbit coupling. A narrow gap or an overlap can change much with the method, and these results with it.", "Within 0.3 eV of their bottom, the conduction bands have minima at a point near k = (0.5, 0.5, 0.15) (2 valleys) and at a point near k = (0.5, 0.5, 0.17) (2 valleys, 0.06 eV higher). Here k is in the reciprocal axes of the conventional cell. Valleys with a barrier of under 15 meV between them count as one.", "BoltzTraP2 interpolated the bands from 602 k-points that symmetry leaves distinct, and misses further points in and around the overlap by about 22 meV.", "If the real crystal has a gap, even HSE06 may leave it too narrow or closed, since the structure was relaxed without one, which can move the bonds that set it.", "The undoped values hang on the overlap, and the coefficient above all on the assumption that electrons and holes have the same relaxation time.", "The highest power factor is sought among the dopings of 10¹⁷ to 10²¹ per cm³ that give the coefficient the carriers' own sign, and leave the Fermi level within 0.5 eV of the overlap. At 300, 600 and 900 K it is still rising at one of those limits. At 300, 600 and 900 K its coefficient is under 100 μV/K in size, so the carriers' own conduction of heat would leave a poor thermoelectric.", "The remaining notes are on the crystal's structure and ground state.", "The crystal's relaxation moved far from the starting structure."]}, "run_times": {"this_property": ["r²SCAN single point, 2 runs (6 atoms): 7 s (64 k-points) and 18 s (576 k-points) on 4 vCPUs (AMD EPYC).", "r²SCAN single point with band energies (6 atoms, 294 k-points, bands at 400 k-points): 10 s on 16 vCPUs (AMD EPYC).", "r²SCAN+SOC single point with band energies, 3 runs (6 atoms, 360 k-points): from 23 s (bands at 76 k-points) to 36 s (bands at 303 k-points) on 16 vCPUs (AMD EPYC), summing to 89 s.", "BoltzTraP2, band interpolation and Boltzmann transport (6 atoms, 9 bands, 602 irreducible k-points): 7 s on 4 vCPUs (Intel Xeon).", "BoltzTraP2, band interpolation and search for valleys (6 atoms, 9 bands, 602 irreducible k-points): 4 s on 4 vCPUs (Intel Xeon).", "Together these used 29 vCPU-minutes."]}}